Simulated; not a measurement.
{"material": "amorphous SiO₂/largely crystalline HfO₂ with an oxide layer of 75% Dy and 25% Nb", "family": "dipole layers between amorphous silica and largely crystalline hafnia", "design": {"dopant": "Dy", "codopant": "Nb", "share": 25}, "added_cations_1e14_per_cm2": {"Dy": 5.44, "Nb": 1.81}, "method": "Learned potentials made this structure. NEP89 quenched the two films, and PET-MAD relaxed them, and then, with every mass set to 25 u, melted the middle of the stack at 5000 K, held it at 3200 K for 4.5 ps, cooled it to 1400 K in 9 ps and then to 100 K, and relaxed it. r²SCAN in our DFT code at 500 eV (PAW, Γ point, dipole correction) then relaxed it for up to 12 steps, towards 0.12 eV/Å. Atoms tagged 0 stayed where the potentials put them, and those tagged 2 moved as one body. The undoped stacks' and crystalline oxides' values were calculated beforehand in our DFT code, with the same PAW files. A threshold shift is the vacuum step of a blank, which is the same stack with a layer of HfO₂, less this stack's. The learned potential is poor for open 4f shells, so it melted Y in place of Dy, and only the DFT relaxation tells the two apart. There Dy is trivalent, with its 4f electrons held in the core, so their levels are left out of the gap.", "check_against_measurements": "This method missed its check: for six elements, differences between mean shifts were 0.32 V off, where 0.25 was allowed and predicting no change gives 0.44. That supports a large change's direction, and not its size. The other quantities are unchecked. Measured with Dy alone, in other stacks: about −0.25 V from a 1 nm cap, of which an unknown share reached the interface (Van Elshocht et al., Journal of Vacuum Science and Technology B 27, 209, 2009). No measured shift was compared for Nb.", "limits": "There is no silicon channel, gate metal or fixed charge, and the layer was put at the interface by hand. The potentials have no explicit long-range electrostatics. PET-MAD's energies favour large dipoles more than r²SCAN's do, so it probably exaggerates differences between layers. The slab's free faces can set its gap. The melt's height is fixed by an assumed volume for each oxide, which the added thickness mostly repeats.", "note": "This is one small glass. Its step scatters from glass to glass by 0.6 to 1.2 V, depending on the layer, so only the mean of many is a prediction. A state's shares are as our DFT code divides it among the atoms, and another division would give other shares.", "caution": "Some of these results are doubtful; see the notes after them.", "zero_of_the_shifts": "The blank only adds HfO₂ to HfO₂, which should shift nothing, yet its vacuum step lies 0.26 ± 0.05 V from that of the stack with no layer, for an unknown cause. So the zero of these shifts is unsure by about that much, and those from the blank were mostly more negative than the measured ones.", "threshold_shift_of_all_cells_V": {"mean": -0.32, "standard_error": 0.066, "cells": 128, "mean_from_the_stack_with_no_layer": -0.056}, "r2SCAN": {"vacuum_step_hafnia_less_silica_eV": -2.081, "slab_gap_eV": 1.621, "highest_filled_state_shares": {"Si": 0.07, "O": 0.93, "Hf": 0.0, "Dy": 0.0, "Nb": 0.0}, "lowest_empty_state_shares": {"Si": 0.0, "O": 0.33, "Hf": 0.05, "Dy": 0.04, "Nb": 0.57}, "threshold_shift_V": 0.106, "largest_force_left_eV_per_angstrom": 0.112, "dopants": {"Dy": {"effective_coordination_number": 5.55, "oxygen_bond_angstrom": 2.276, "share_of_its_oxygens_on_Si": 0.5, "share_of_its_oxygens_on_Hf": 0.46}, "Nb": {"effective_coordination_number": 5.16, "oxygen_bond_angstrom": 1.96, "share_of_its_oxygens_on_Si": 0.17, "share_of_its_oxygens_on_Hf": 0.75}}, "Si_O_Si_bridges": 41, "oxygens_on_one_Si": 14, "O_O_bonds": 0}, "structure_from_the_learned_potentials": {"cell_angstrom": [10.5, 10.5, 30.0], "elements": "Si Si O O O Si O Si Si O O Si O O Si O O O O O O Si O O Si Si Si Si O O O Si O O O O Si O Si O O O O O Si O O O Si O O Si O Si O O Si O O O Si O Si O O O O O Si O Si O O O O Hf O Hf O Hf O O Hf O Hf Hf O O Hf O O O Hf O Hf O Hf O O O Hf O Hf O Hf Hf O Hf O O O O O O O O O O O O Hf O O O O Hf Hf O O Hf O O O Hf Hf Hf O Hf O O Hf O O O Dy Dy Nb O O Dy O O O Nb O O O O Dy Dy O O O Dy O O", "tags": "0110110001000111101101101011110110011101111111001001001110100000110001002121111122221222211212122111112211122121112121212212121212222122211122111111111111111111111111", "positions_angstrom": [[5.265, 9.789, 6.522], [7.634, 5.722, 9.601], [1.477, 3.573, 15.987], [4.364, 3.748, 6.927], [8.798, 5.378, 10.701], [0.107, 4.388, 15.619], [2.082, 4.79, 7.578], [4.171, 7.804, 8.536], [0.012, 1.104, 7.249], [2.822, 1.372, 12.941], [4.382, 6.175, 8.255], [0.307, 8.926, 6.258], [2.952, 1.602, 7.732], [9.426, 1.358, 13.364], [8.382, 9.597, 10.927], [6.065, 1.24, 13.014], [7.734, 3.344, 13.296], [5.263, 8.869, 7.9], [9.82, 3.22, 11.578], [8.381, 0.556, 10.436], [6.665, 4.502, 9.048], [5.799, 7.887, 11.024], [1.772, 2.922, 9.46], [0.81, 10.486, 6.361], [10.261, 10.463, 13.039], [8.231, 9.89, 6.495], [3.273, 7.756, 12.322], [5.728, 7.985, 15.882], [2.843, 6.687, 11.189], [0.79, 0.141, 11.826], [0.596, 0.721, 8.747], [6.231, 2.81, 12.886], [10.199, 3.831, 14.114], [3.448, 6.298, 5.886], [4.139, 8.991, 5.596], [4.13, 8.312, 15.753], [2.407, 0.294, 11.834], [6.0, 3.362, 11.369], [2.056, 1.378, 9.065], [0.502, 5.978, 15.555], [9.126, 8.372, 10.096], [5.762, 6.332, 15.959], [6.58, 6.613, 10.474], [5.216, 3.555, 13.941], [10.18, 4.497, 10.656], [3.168, 4.555, 12.767], [1.498, 8.148, 5.467], [10.365, 4.466, 9.054], [9.289, 2.963, 13.08], [6.758, 9.815, 5.836], [2.825, 8.132, 7.677], [5.452, 3.677, 9.888], [8.307, 6.558, 8.347], [2.994, 7.885, 6.07], [4.52, 8.192, 10.065], [2.81, 0.642, 10.286], [2.787, 5.044, 11.269], [8.932, 0.849, 6.886], [2.812, 7.205, 13.756], [9.318, 9.075, 5.568], [3.603, 5.219, 7.147], [0.397, 2.699, 7.139], [4.455, 2.186, 7.534], [5.073, 0.924, 6.697], [3.963, 4.418, 10.238], [1.172, 4.908, 11.134], [5.297, 2.321, 8.933], [10.45, 8.149, 7.676], [1.056, 3.74, 8.248], [6.826, 9.062, 11.377], [9.045, 8.014, 8.506], [8.076, 9.159, 7.928], [2.125, 5.614, 24.474], [6.631, 8.481, 14.676], [9.121, 5.614, 24.47], [9.21, 3.222, 18.503], [8.46, 0.669, 15.789], [1.952, 8.272, 18.916], [2.114, 1.656, 20.107], [9.155, 8.618, 19.11], [9.114, 2.804, 24.53], [2.12, 0.363, 24.48], [0.372, 1.655, 24.108], [0.376, 0.402, 22.524], [5.566, 3.018, 18.934], [9.127, 9.493, 23.01], [9.126, 0.365, 24.481], [0.371, 3.128, 22.721], [3.873, 6.903, 24.106], [7.355, 4.154, 18.962], [2.122, 9.697, 20.82], [5.622, 8.053, 24.533], [7.237, 5.577, 20.426], [5.618, 0.363, 24.466], [2.123, 7.128, 15.708], [7.38, 0.396, 22.523], [2.124, 4.241, 23.002], [0.423, 4.17, 18.951], [2.208, 4.483, 20.964], [4.181, 1.442, 18.477], [3.916, 5.65, 20.422], [5.848, 0.411, 16.018], [9.118, 4.239, 23.004], [7.359, 5.65, 22.524], [0.584, 5.543, 20.382], [3.818, 0.425, 20.321], [0.471, 9.735, 18.895], [5.616, 4.243, 23.006], [2.125, 2.806, 24.53], [5.264, 3.77, 16.986], [2.123, 8.056, 24.532], [7.686, 7.244, 19.404], [2.657, 6.562, 17.608], [5.567, 4.33, 20.775], [7.377, 8.374, 22.721], [5.666, 1.707, 20.518], [5.618, 5.611, 24.484], [3.4, 5.329, 15.498], [3.861, 0.394, 22.518], [9.124, 1.878, 20.358], [5.623, 9.485, 23.003], [5.615, 2.804, 24.53], [1.73, 8.815, 16.832], [3.874, 8.37, 22.713], [9.158, 9.755, 20.848], [3.868, 1.654, 24.1], [0.398, 0.678, 20.322], [3.87, 3.118, 22.705], [5.523, 9.685, 20.889], [7.372, 6.903, 24.108], [0.376, 8.374, 22.711], [0.377, 5.651, 22.519], [7.365, 3.124, 22.711], [7.443, 0.772, 20.49], [0.376, 6.907, 24.102], [2.124, 9.492, 23.004], [3.877, 5.647, 22.522], [5.798, 8.288, 19.4], [3.752, 4.248, 18.825], [3.849, 9.261, 18.886], [7.368, 1.657, 24.102], [9.128, 8.053, 24.533], [2.355, 6.913, 20.332], [9.137, 4.886, 20.845], [2.984, 2.931, 14.336], [2.064, 2.686, 18.043], [7.319, 0.1, 17.115], [0.018, 1.651, 18.184], [6.176, 8.699, 17.3], [4.827, 5.694, 13.888], [2.308, 1.151, 16.35], [3.005, 9.305, 12.121], [9.43, 3.967, 16.674], [4.381, 5.388, 17.165], [8.928, 9.278, 17.273], [0.084, 7.188, 19.235], [7.298, 9.817, 19.11], [5.032, 6.48, 18.609], [0.241, 0.03, 16.468], [7.314, 10.367, 13.891], [4.961, 7.483, 12.406], [5.574, 6.927, 20.888], [0.359, 9.917, 14.404], [3.847, 10.285, 16.798], [9.016, 9.495, 12.524], [7.299, 1.696, 18.287]]}, "structure_after_r2SCAN": {"cell_angstrom": [10.5, 10.5, 30.0], "elements": "Si Si O O O Si O Si Si O O Si O O Si O O O O O O Si O O Si Si Si Si O O O Si O O O O Si O Si O O O O O Si O O O Si O O Si O Si O O Si O O O Si O Si O O O O O Si O Si O O O O Hf O Hf O Hf O O Hf O Hf Hf O O Hf O O O Hf O Hf O Hf O O O Hf O Hf O Hf Hf O Hf O O O O O O O O O O O O Hf O O O O Hf Hf O O Hf O O O Hf Hf Hf O Hf O O Hf O O O Dy Dy Nb O O Dy O O O Nb O O O O Dy Dy O O O Dy O O", "tags": "0110110001000111101101101011110110011101111111001001001110100000110001002121111122221222211212122111112211122121112121212212121212222122211122111111111111111111111111", "positions_angstrom": [[5.265, 9.789, 6.522], [7.666, 5.691, 9.597], [1.734, 3.122, 15.882], [4.364, 3.748, 6.927], [8.809, 5.304, 10.717], [0.348, 3.951, 15.595], [2.082, 4.79, 7.578], [4.171, 7.804, 8.536], [0.012, 1.104, 7.249], [2.844, 1.258, 12.818], [4.382, 6.175, 8.255], [0.307, 8.926, 6.258], [2.952, 1.602, 7.732], [9.634, 1.14, 13.336], [8.442, 9.529, 10.981], [6.098, 1.068, 12.988], [7.885, 3.059, 13.244], [5.263, 8.869, 7.9], [9.913, 3.107, 11.525], [8.417, 0.529, 10.679], [6.665, 4.502, 9.048], [5.837, 7.85, 11.023], [1.78, 2.921, 9.466], [0.81, 10.486, 6.361], [10.398, 10.223, 12.987], [8.231, 9.89, 6.495], [3.321, 7.649, 12.313], [6.071, 7.526, 15.726], [2.887, 6.62, 11.148], [0.858, -0.101, 11.717], [0.596, 0.721, 8.747], [6.371, 2.617, 12.807], [10.375, 3.563, 14.068], [3.448, 6.298, 5.886], [4.139, 8.991, 5.596], [4.468, 7.813, 15.604], [2.454, 0.15, 11.742], [6.096, 3.274, 11.336], [2.056, 1.378, 9.065], [0.745, 5.541, 15.632], [9.15, 8.346, 10.088], [6.09, 5.867, 15.785], [6.632, 6.582, 10.49], [5.376, 3.413, 13.838], [10.202, 4.436, 10.659], [3.257, 4.464, 12.704], [1.498, 8.148, 5.467], [10.365, 4.466, 9.054], [9.448, 2.722, 13.02], [6.758, 9.815, 5.836], [2.825, 8.132, 7.677], [5.496, 3.645, 9.883], [8.307, 6.558, 8.347], [2.994, 7.885, 6.07], [4.567, 8.171, 10.063], [2.845, 0.571, 10.216], [2.815, 4.98, 11.232], [8.932, 0.849, 6.886], [2.85, 7.026, 13.712], [9.318, 9.075, 5.568], [3.603, 5.219, 7.147], [0.397, 2.699, 7.139], [4.455, 2.186, 7.534], [5.073, 0.924, 6.697], [4.016, 4.379, 10.221], [1.193, 4.871, 11.143], [5.297, 2.321, 8.933], [10.45, 8.149, 7.676], [1.056, 3.74, 8.248], [6.876, 8.996, 11.442], [9.045, 8.014, 8.506], [8.076, 9.159, 7.928], [2.487, 5.033, 24.309], [6.913, 8.074, 14.5], [9.483, 5.032, 24.306], [9.554, 2.742, 18.485], [8.75, 0.186, 15.664], [2.308, 7.768, 18.834], [2.462, 1.09, 19.978], [9.514, 8.083, 18.944], [9.476, 2.223, 24.365], [2.482, -0.218, 24.315], [0.734, 1.074, 23.943], [0.738, -0.18, 22.36], [5.887, 2.491, 18.767], [9.489, 8.912, 22.846], [9.488, -0.216, 24.317], [0.733, 2.547, 22.557], [4.235, 6.322, 23.942], [7.657, 3.634, 18.794], [2.489, 9.122, 20.66], [5.984, 7.472, 24.369], [7.57, 5.036, 20.257], [5.98, -0.218, 24.302], [2.373, 6.668, 15.665], [7.742, -0.185, 22.359], [2.486, 3.66, 22.838], [0.812, 3.665, 18.8], [2.572, 3.924, 20.8], [4.522, 0.923, 18.329], [4.264, 5.106, 20.259], [6.153, -0.102, 15.894], [9.48, 3.658, 22.84], [7.721, 5.069, 22.359], [0.961, 5.014, 20.232], [4.178, -0.107, 20.159], [0.798, 9.216, 18.758], [5.978, 3.662, 22.842], [2.487, 2.224, 24.366], [5.556, 3.262, 16.799], [2.485, 7.474, 24.367], [8.052, 6.712, 19.284], [3.052, 6.117, 17.541], [5.905, 3.78, 20.624], [7.739, 7.793, 22.557], [5.988, 1.178, 20.376], [5.98, 5.03, 24.32], [3.67, 4.974, 15.36], [4.223, -0.187, 22.354], [9.446, 1.34, 20.286], [5.985, 8.904, 22.838], [5.977, 2.222, 24.366], [2.059, 8.36, 16.74], [4.236, 7.789, 22.549], [9.511, 9.198, 20.694], [4.23, 1.073, 23.935], [0.716, 0.153, 20.174], [4.232, 2.537, 22.541], [5.906, 9.149, 20.735], [7.734, 6.322, 23.943], [0.738, 7.793, 22.547], [0.739, 5.07, 22.354], [7.727, 2.542, 22.547], [7.758, 0.227, 20.338], [0.738, 6.326, 23.937], [2.486, 8.91, 22.84], [4.239, 5.066, 22.358], [6.168, 7.749, 19.245], [4.092, 3.731, 18.66], [4.222, 8.747, 18.738], [7.73, 1.076, 23.938], [9.49, 7.472, 24.369], [2.709, 6.371, 20.22], [9.486, 4.288, 20.63], [3.195, 2.795, 14.158], [2.394, 2.182, 17.932], [7.652, -0.424, 16.978], [0.323, 1.151, 18.131], [6.533, 8.172, 17.158], [5.015, 5.532, 13.722], [2.549, 0.634, 16.36], [3.118, 9.209, 12.118], [9.705, 3.466, 16.649], [4.748, 4.908, 16.992], [9.262, 8.765, 17.125], [0.449, 6.664, 19.113], [7.659, 9.275, 18.961], [5.45, 5.913, 18.464], [0.549, -0.427, 16.372], [7.366, 10.101, 13.782], [5.002, 7.399, 12.386], [5.92, 6.39, 20.743], [0.611, 9.649, 14.28], [4.125, 9.786, 16.668], [9.128, 9.266, 12.534], [7.634, 1.156, 18.19]]}, "notes_on_the_results": {"known_limit": "Where our DFT code holds a lanthanide's 4f shell in the core, it uses pslibrary's PAW files with an added f projector. That projector was set by agreement with VASP, so a repeat in VASP isn't wholly independent. "}, "run_times": ["melt and quench of 2 cells with the learned potential PET-MAD, 64 runs (166 atoms): 2,020 to 5,031 s each on 4 vCPUs (AMD EPYC, Intel Xeon).", "r²SCAN relaxation in our DFT code, 128 runs (166 atoms): 117 to 952 s each on 16 vCPUs (AMD EPYC, Intel Xeon).", "HSE06 single point in our DFT code, 4 runs (166 atoms): 514 to 1,185 s each on 16 vCPUs (AMD EPYC, Intel Xeon)."]}